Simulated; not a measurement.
{"formula": "InAlSb2", "space_group": "R3m", "property": "doping limits", "method": {"name": "r²SCAN+rVV10 supercells of the charged native defects, at one k-point, corrected for their size, and set against HSE06's band edges", "program": "VASP 6.6.1, with our DFT code for the band edges and the permittivity, and pydefect 0.10.1 for the correction", "known_error": "Where two crystals' limits differed by 0.75 eV or more, the one with the lower value had reached the higher measured carrier density in 26 of 26 p-type pairs, mostly against three oxides, and 36 of 47 n-type ones, and in wide gaps the limits can be too hopeful by 0.7 eV or more."}, "notes": ["The limits are from vacancies of In, Al and Sb; interstitial In, Al and Sb; the antisites Sb on Al, Sb on In, Al on Sb, In on Sb and In on Al. Net charges are in brackets, with any spin. With its electrons paired, each is taken at its usual charges, or, if it has none, at growing charges of both signs, up to one that is too great for it, and beyond 4 only as far as its ions' full charges lead. Unpaired electrons are tried where one of those states has a level for them. A listed state needn't be the defect's stable one anywhere in the gap, and at a high charge may include carriers that the host traps beside it. The supercell has 48 atoms, and its images lie 11.9 Å apart. There, at one mean-value k-point, away from Γ, VASP relaxed 54 defect structures with PBEsol, and then, with r²SCAN+rVV10, each defect's best at each charge that it held. A relaxation stops, often at its first step in the second functional, once it is predicted to gain under 4 meV more in the first or 8 meV in the second, and that gain is counted. One that runs out of steps may have up to 50 meV left. The size correction (after Kumagai and Oba) uses a static permittivity of 13.6 to 13.7 by axis.", "A limit is the Fermi level at which the first of these native defects costs nothing, and says nothing of whether a dopant dissolves or is shallow.", "The remaining notes are on the crystal's structure and ground state.", "Without spin–orbit coupling, a narrow gap in r²SCAN+rVV10 of a compound of Sb, Te, Hg or Tl can be too wide as well as too narrow.", "With spin–orbit coupling a gap in r²SCAN+rVV10 is usually too narrow, so it needn't be nearer the real one than the gap without."], "caution": "Some of these results are doubtful; see the notes after them.", "values": {"host_band_gap_eV": 1.16, "p_type_limit_above_valence_band_eV": -0.67, "n_type_limit_below_conduction_band_eV": -0.1, "growth_for_these_limits": "the best for each doping"}, "structure": {"cell": {"a": 4.48, "c": 21.959}, "sites": [["In", "3a", 0, 0, 0], ["Al", "3a", 0, 0, 0.4989], ["Sb", "3a", 0, 0, 0.1285], ["Sb", "3a", 0, 0, 0.6199]], "relaxed_in": "r²SCAN+rVV10", "starting_structure": "a calculated one from the Alexandria database"}, "ground_state": {"method": "r²SCAN+rVV10", "program": "our DFT code", "energy_above_hull_meV_per_atom": 15, "magnetic_order": "none"}, "notes_on_the_results": {"notes": ["Aligned by the mean electrostatic potential, HSE06's valence-band top lies 0.16 eV below r²SCAN+rVV10's, and its conduction-band bottom 0.07 eV above r²SCAN+rVV10's, whose gap is 0.93 eV with the supercell's settings. These values leave out spin–orbit coupling, which narrows the ground state's gap by 0.22 eV. The chemical potentials are bounded by the crystal's competing phases, calculated in our DFT code with r²SCAN+rVV10 at 0 K. Any lower form of its own formula is ignored. These energies put the crystal 14 meV per atom above its competing phases of other formulas, which is within the functional's error, so it is taken as level with them, which narrows the chemical potentials' range or fixes them.", "p-type limit: −0.67 eV, counted from the valence-band top into the gap, and so inside the band. Only with the Fermi level there would interstitial Al (3+) and Sb on In (2+) cost nothing. This is with chemical potentials, counted from the elements at 0 K, of −0.05 eV for In, −0.13 eV for Al and −0.35 eV for Sb, in equilibrium with solid AlSb from the Materials Project and solid InSb from the Materials Project.", "In that growth, with the Fermi level at the valence-band top, the formation energies, in the order in which the donors would pin it, are 2.01 eV for interstitial Al (3+), 1.34 eV for Sb on In (2+), 2.20 eV for interstitial In (3+), 1.50 eV for Sb on Al (2+), 2.77 eV for the Sb vacancy (3+), 2.01 eV for interstitial In (2+, spin 1/2), 3.17 eV for interstitial Sb (3+), 3.25 eV for interstitial Sb (2+, spin 1/2), 1.63 eV for Sb on Al (+, spin 1/2), 1.63 eV for Sb on In (+, spin 1/2), 1.83 eV for the Sb vacancy (+), 1.90 eV for interstitial In (+), 2.11 eV for interstitial Al (+) and 2.84 eV for interstitial Sb (+). Where a defect costs more at a greater charge, by these energies it never takes that charge with the Fermi level in the gap. Interstitial Al (3+) has 4 Sb at 2.72 to 2.78 Å, 3 In at 3.26 Å and 3 Al at 3.28 Å.", "n-type limit: −0.10 eV, counted from the conduction-band bottom into the gap, and so inside the band. Only with the Fermi level there would the Al vacancy (3−), In on Sb (2−) and the In vacancy (3−) cost nothing. By HSE06's edges that is too near the edge to tell whether n-type doping is hindered. This is with chemical potentials, counted from the elements at 0 K, of −0.05 eV for In, −0.12 eV for Al and −0.35 eV for Sb, in equilibrium with solid AlSb from the Materials Project and solid InSb from the Materials Project.", "In that growth, with the Fermi level at the conduction-band bottom, the formation energies, in the order in which the acceptors would pin it, are 0.31 eV for the Al vacancy (3−), 0.21 eV for In on Sb (2−), 0.31 eV for the In vacancy (3−), 0.64 eV for the Sb vacancy (3−), 0.52 eV for Al on Sb (2−), 0.90 eV for the Sb vacancy (2−, spin 1/2), 0.90 eV for In on Sb (−, spin 1/2), 1.12 eV for the Sb vacancy (−), 3.87 eV for interstitial Sb (3−), 3.56 eV for interstitial Sb (2−, spin 1/2) and 2.58 eV for interstitial Sb (−). Where a defect costs more at a greater charge, by these energies it never takes that charge with the Fermi level in the gap. Around the Al vacancy (3−), its 4 nearest Sb (at first 2.66 to 2.71 Å away) move by 0.2 to 0.4 Å inwards.", "The Sb vacancy (2+) and interstitial Al (2+) are left out, since each doesn't hold that charge here, and takes electrons from the valence band or from distant atoms. In on Al (2−) and In on Al (−) are left out, since each doesn't hold that charge here, and gives electrons to the conduction band or to distant atoms. Whether a defect holds a charge was tested only in PBEsol or r²SCAN, so a state that is left out might be held with the Fermi level between r²SCAN's band edge and HSE06's. Both limits lie beyond r²SCAN's own band edges, so such a state could pin the Fermi level sooner. A hole or an electron in a wide orbital that is made of a band's own states is taken to move with that band's edge from r²SCAN to HSE06. The formation energies above include that change, which is 0.32 eV for interstitial Al (3+), 0.32 eV for interstitial In (3+), 0.16 eV for interstitial In (2+, spin 1/2) and 0.16 eV for In on Sb (−, spin 1/2).", "The remaining notes are on the crystal's structure and ground state.", "The crystal lies 15 meV per atom above another structure of this formula, one from Alexandria in space group I-42d."]}, "run_times": {"this_property": ["Our DFT code, r²SCAN single point, 2 runs (4 atoms): 4 s (108 k-points) and 7 s (338 k-points) on 4 vCPUs (AMD EPYC).", "Our DFT code, r²SCAN single point with band energies, 3 runs (4 atoms, 196 k-points): from 6 s (bands at 3 k-points) to 10 s (bands at 98 k-points) on 4 vCPUs (AMD EPYC), summing to 25 s.", "Our DFT code, HSE06 single point (4 atoms, 108 k-points): 15 s on 16 vCPUs (AMD EPYC).", "Our DFT code, r²SCAN DFPT Γ-point phonons, permittivity and Born charges with their ground state (4 atoms, 196 k-points, 9×9×9 k-mesh for the density and further k-points of its own for the field's response): 57 s on 16 vCPUs (AMD EPYC).", "pydefect, finite-size charge corrections, 79 runs: 2 to 3 s each on 4 vCPUs, summing to 2.8 min.", "Its runs, timed or not, include those on the perfect crystal, and any on an element, but not those behind its hull of competing phases."]}}